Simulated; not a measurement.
{"material": "amorphous SiO₂/largely crystalline HfO₂ with an oxide layer of 75% Ge and 25% Sc", "family": "dipole layers between amorphous silica and largely crystalline hafnia", "design": {"dopant": "Ge", "codopant": "Sc", "share": 25}, "added_cations_1e14_per_cm2": {"Ge": 5.44, "Sc": 1.81}, "method": "Learned potentials made this structure. NEP89 quenched the two films, and PET-MAD relaxed them, and then, with every mass set to 25 u, melted the middle of the stack at 5000 K, held it at 3200 K for 4.5 ps, cooled it to 1400 K in 9 ps and then to 100 K, and relaxed it. r²SCAN at 500 eV (PAW, Γ point, dipole correction) then relaxed it for up to 12 steps, towards 0.12 eV/Å. Atoms tagged 0 stayed where the potentials put them, and those tagged 2 moved as one body. The undoped stacks' and crystalline oxides' values were calculated beforehand in the DFT code, with the same PAW files. A threshold shift is the vacuum step of a blank, which is the same stack with a layer of HfO₂, less this stack's.", "check_against_measurements": "This method missed its check: for six elements, differences between mean shifts were 0.32 V off, where 0.25 was allowed and predicting no change gives 0.44. That supports a large change's direction, and not its size. The other quantities are unchecked. No measured shift was compared for Ge. Measured with Sc alone, in other stacks: −0.05 V for a whole film of its oxide, with fixed charge taken out (Adachi et al., ECS Transactions 11(4), 157, 2007).", "limits": "There is no silicon channel, gate metal or fixed charge, and the layer was put at the interface by hand. The potentials have no explicit long-range electrostatics. PET-MAD's energies favour large dipoles more than r²SCAN's do, so it probably exaggerates differences between layers. The slab's free faces can set its gap. The melt's height is fixed by an assumed volume for each oxide, which the added thickness mostly repeats.", "note": "This is one small glass. Its step scatters from glass to glass by 0.6 to 1.2 V, depending on the layer, so only the mean of many is a prediction. A state's shares are as the DFT code divides it among the atoms, and another division would give other shares.", "zero_of_the_shifts": "The blank only adds HfO₂ to HfO₂, which should shift nothing, yet its vacuum step lies 0.26 ± 0.05 V from that of the stack with no layer, for an unknown cause. So the zero of these shifts is unsure by about that much, and those from the blank were mostly more negative than the measured ones. This layer's mean shift is negative from the blank and positive from the stack with no layer, so the calculation doesn't show which way it moves a threshold.", "threshold_shift_of_all_cells_V": {"mean": -0.176, "standard_error": 0.079, "cells": 125, "mean_from_the_stack_with_no_layer": 0.093}, "r2SCAN": {"vacuum_step_hafnia_less_silica_eV": 0.172, "slab_gap_eV": 3.437, "highest_filled_state_shares": {"Si": 0.0, "O": 0.96, "Hf": 0.04, "Ge": 0.0, "Sc": 0.0}, "lowest_empty_state_shares": {"Si": 0.02, "O": 0.49, "Hf": 0.27, "Ge": 0.17, "Sc": 0.05}, "threshold_shift_V": -1.134, "largest_force_left_eV_per_angstrom": 0.588, "dopants": {"Ge": {"effective_coordination_number": 4.04, "oxygen_bond_angstrom": 1.769, "share_of_its_oxygens_on_Si": 0.3, "share_of_its_oxygens_on_Hf": 0.61}, "Sc": {"effective_coordination_number": 5.22, "oxygen_bond_angstrom": 2.151, "share_of_its_oxygens_on_Si": 0.3, "share_of_its_oxygens_on_Hf": 0.5}}, "Si_O_Si_bridges": 42, "oxygens_on_one_Si": 11, "O_O_bonds": 0}, "structure_from_the_learned_potentials": {"cell_angstrom": [10.5, 10.5, 29.0], "elements": "Si O Si O O Si Si O Si O O O O Si O Si O O O O Si O Si O O Si Si Si O O O O Si O O Si O O O Si O O O Si O Si O O O O O O O Si Si O O O O O O O Si Si Si O Si O O Si O O Hf Hf Hf Hf Hf O O O Hf Hf O Hf Hf O O O O O O Hf O O O O O O Hf Hf O Hf O O O O O O Hf O O O Hf O Hf O Hf Hf O O O O O Hf O Hf O O O O O Hf Hf O Hf Hf O O O O O O O O O Ge O Sc Ge O O Ge O O O Ge O Sc Ge O O Ge O O O O O", "tags": "11110010100100000000010111100001010100101010001010110011000111111111001122212222211122112112121211111212111212122212112122121212122112212111212211111111111111111111111", "positions_angstrom": [[6.739, 4.751, 8.954], [4.453, 1.958, 12.519], [1.138, 1.107, 11.675], [8.176, 8.134, 11.024], [0.617, 8.298, 5.791], [5.634, 7.336, 8.471], [7.313, 7.36, 12.15], [6.863, 6.361, 8.921], [9.76, 7.797, 10.967], [8.092, 10.269, 7.867], [0.619, 5.64, 5.926], [4.898, 7.964, 9.749], [3.835, 1.949, 5.3], [0.667, 4.243, 6.756], [4.625, 6.351, 7.645], [8.202, 0.136, 6.272], [4.425, 3.103, 7.542], [7.179, 9.641, 5.46], [0.771, 4.534, 8.355], [8.822, 2.155, 8.501], [4.677, 1.736, 8.38], [6.104, 3.917, 10.041], [8.435, 2.931, 7.134], [2.444, 8.725, 9.794], [6.366, 4.017, 13.107], [2.804, 5.42, 11.616], [3.63, 2.648, 11.229], [1.352, 7.004, 6.386], [7.817, 1.752, 6.149], [5.42, 7.312, 5.299], [9.778, 3.491, 6.434], [1.911, 5.539, 10.292], [3.579, 0.453, 5.943], [8.329, 3.278, 11.466], [2.006, 3.444, 6.324], [3.656, 8.239, 10.767], [9.753, 10.49, 5.792], [1.272, 7.04, 8.02], [10.267, 7.766, 12.546], [5.799, 8.831, 5.865], [3.806, 9.357, 11.947], [2.869, 7.014, 5.838], [2.07, 2.438, 11.61], [7.788, 0.97, 8.915], [6.238, 1.427, 8.704], [0.658, 9.84, 6.288], [7.483, 5.821, 11.677], [2.009, 0.063, 5.734], [10.077, 6.47, 10.047], [0.725, 9.852, 7.897], [8.061, 0.732, 10.488], [7.452, 1.333, 12.958], [3.978, 0.544, 7.521], [3.627, 3.347, 6.146], [9.396, 8.265, 13.878], [1.298, 0.575, 10.159], [5.976, 8.555, 7.458], [4.214, 4.76, 5.547], [7.401, 4.099, 7.657], [2.218, 3.344, 17.832], [10.37, 9.024, 10.175], [3.97, 1.917, 9.838], [7.773, 4.452, 12.437], [0.857, 5.936, 9.176], [8.521, 1.687, 11.705], [3.436, 6.898, 11.675], [1.148, 9.643, 9.445], [8.863, 4.728, 13.608], [4.566, 9.791, 5.382], [4.319, 6.324, 6.042], [10.076, 1.502, 12.06], [3.866, 4.237, 11.34], [6.875, 4.382, 22.169], [9.462, 2.629, 23.268], [4.212, 9.632, 23.261], [1.754, 6.109, 19.348], [9.464, 9.629, 23.265], [8.315, 0.883, 23.693], [5.466, 6.13, 21.685], [2.744, 6.131, 21.88], [1.628, 4.382, 22.172], [5.902, 6.204, 19.039], [1.458, 0.813, 20.133], [1.111, 2.592, 19.261], [9.461, 6.128, 23.267], [5.506, 4.385, 23.644], [4.87, 8.893, 17.758], [1.619, 4.331, 20.131], [0.255, 7.884, 23.634], [7.354, 7.425, 17.7], [0.031, 8.02, 17.817], [1.628, 7.882, 22.164], [9.311, 9.891, 14.004], [8.314, 4.382, 23.696], [3.746, 6.009, 19.152], [0.255, 4.378, 23.642], [9.143, 9.882, 18.94], [4.995, 3.698, 18.397], [3.651, 4.671, 17.32], [0.614, 9.612, 19.406], [4.416, 0.652, 19.52], [6.877, 7.877, 22.166], [7.475, 5.017, 19.414], [2.741, 2.634, 21.884], [0.834, 0.891, 17.804], [9.036, 0.187, 16.476], [6.716, 0.756, 17.074], [0.217, 2.624, 21.686], [5.515, 1.808, 18.374], [7.996, 6.128, 21.874], [5.975, 7.938, 19.973], [5.462, 2.64, 21.684], [6.878, 0.882, 22.166], [2.741, 9.633, 21.872], [8.44, 1.263, 18.248], [5.504, 0.884, 23.633], [7.428, 0.44, 15.194], [4.379, 9.259, 19.652], [8.315, 7.875, 23.693], [1.998, 6.093, 17.285], [7.99, 2.634, 21.879], [3.065, 7.886, 23.691], [7.049, 1.246, 19.651], [4.212, 2.634, 23.27], [1.593, 7.945, 20.094], [1.626, 0.882, 22.166], [7.959, 7.557, 13.616], [3.065, 0.88, 23.692], [9.831, 7.695, 15.368], [0.214, 9.633, 21.68], [5.506, 7.882, 23.637], [8.752, 8.756, 17.204], [5.669, 7.877, 16.348], [3.064, 4.385, 23.701], [4.213, 6.132, 23.27], [0.128, 6.268, 16.685], [5.464, 9.628, 21.677], [2.098, 10.41, 15.527], [7.621, 3.03, 17.572], [10.164, 5.448, 18.477], [0.22, 6.127, 21.687], [9.67, 2.856, 18.89], [0.255, 0.877, 23.64], [7.988, 9.629, 21.884], [5.232, 10.277, 14.162], [8.652, 4.316, 18.287], [3.536, 4.387, 15.332], [3.73, 1.121, 14.802], [9.427, 3.927, 15.039], [2.501, 9.501, 18.427], [1.963, 2.342, 14.452], [4.766, 8.798, 13.336], [5.809, 1.989, 14.961], [4.489, 7.768, 14.704], [1.495, 0.189, 12.934], [2.403, 0.296, 17.23], [0.593, 4.665, 15.232], [0.424, 0.71, 14.522], [2.108, 4.078, 14.424], [5.853, 7.931, 12.263], [5.28, 6.047, 17.068], [5.98, 2.357, 13.285], [7.229, 9.023, 15.666], [3.882, 1.223, 16.87], [1.998, 5.064, 12.98], [9.36, 2.217, 14.94], [8.927, 4.93, 16.426]]}, "structure_after_r2SCAN": {"cell_angstrom": [10.5, 10.5, 29.0], "elements": "Si O Si O O Si Si O Si O O O O Si O Si O O O O Si O Si O O Si Si Si O O O O Si O O Si O O O Si O O O Si O Si O O O O O O O Si Si O O O O O O O Si Si Si O Si O O Si O O Hf Hf Hf Hf Hf O O O Hf Hf O Hf Hf O O O O O O Hf O O O O O O Hf Hf O Hf O O O O O O Hf O O O Hf O Hf O Hf Hf O O O O O Hf O Hf O O O O O Hf Hf O Hf Hf O O O O O O O O O Ge O Sc Ge O O Ge O O O Ge O Sc Ge O O Ge O O O O O", "tags": "11110010100100000000010111100001010100101010001010110011000111111111001122212222211122112112121211111212111212122212112122121212122112212111212211111111111111111111111", "positions_angstrom": [[6.729, 4.754, 8.951], [4.576, 1.955, 12.477], [1.176, 1.107, 11.642], [8.265, 8.138, 11.001], [0.617, 8.298, 5.791], [5.634, 7.336, 8.471], [7.434, 7.298, 12.099], [6.863, 6.361, 8.921], [9.844, 7.798, 10.92], [8.092, 10.269, 7.867], [0.619, 5.64, 5.926], [4.92, 7.967, 9.755], [3.835, 1.949, 5.3], [0.667, 4.243, 6.756], [4.625, 6.351, 7.645], [8.202, 0.136, 6.272], [4.425, 3.103, 7.542], [7.179, 9.641, 5.46], [0.771, 4.534, 8.355], [8.822, 2.155, 8.501], [4.677, 1.736, 8.38], [6.051, 3.906, 9.998], [8.435, 2.931, 7.134], [2.505, 8.739, 9.839], [6.468, 4.043, 13.028], [2.843, 5.397, 11.597], [3.693, 2.635, 11.233], [1.352, 7.004, 6.386], [7.817, 1.752, 6.149], [5.42, 7.312, 5.299], [9.778, 3.491, 6.434], [1.981, 5.535, 10.251], [3.579, 0.453, 5.943], [8.315, 3.246, 11.279], [2.006, 3.444, 6.324], [3.712, 8.234, 10.826], [9.753, 10.49, 5.792], [1.272, 7.04, 8.02], [10.413, 7.738, 12.458], [5.799, 8.831, 5.865], [3.925, 9.29, 12.052], [2.869, 7.014, 5.838], [2.153, 2.406, 11.644], [7.788, 0.97, 8.915], [6.238, 1.427, 8.704], [0.658, 9.84, 6.288], [7.618, 5.789, 11.548], [2.009, 0.063, 5.734], [10.117, 6.459, 10.018], [0.725, 9.852, 7.897], [8.07, 0.668, 10.459], [7.549, 1.365, 12.885], [3.978, 0.544, 7.521], [3.627, 3.347, 6.146], [9.533, 8.23, 13.775], [1.396, 0.592, 10.12], [5.976, 8.555, 7.458], [4.214, 4.76, 5.547], [7.401, 4.099, 7.657], [2.359, 3.05, 17.593], [10.43, 9.034, 10.134], [3.979, 1.898, 9.832], [7.867, 4.416, 12.305], [0.895, 5.927, 9.172], [8.575, 1.681, 11.61], [3.47, 6.87, 11.682], [1.216, 9.654, 9.436], [9.007, 4.601, 13.437], [4.566, 9.791, 5.382], [4.319, 6.324, 6.042], [10.134, 1.58, 11.861], [3.914, 4.224, 11.328], [7.183, 4.162, 21.934], [9.77, 2.409, 23.033], [4.52, 9.411, 23.026], [1.432, 5.956, 19.229], [9.772, 9.409, 23.03], [8.623, 0.662, 23.458], [5.774, 5.91, 21.45], [3.052, 5.911, 21.646], [1.936, 4.162, 21.937], [5.585, 5.646, 19.295], [1.727, 0.625, 19.897], [1.255, 2.378, 19.037], [9.769, 5.908, 23.032], [5.814, 4.165, 23.409], [5.295, 8.969, 17.544], [1.696, 4.127, 19.888], [0.563, 7.664, 23.399], [7.952, 7.168, 17.266], [0.264, 7.787, 17.763], [1.936, 7.662, 21.929], [9.385, 9.842, 13.872], [8.622, 4.162, 23.461], [3.552, 5.793, 19.041], [0.563, 4.157, 23.407], [9.416, 9.78, 18.761], [4.957, 3.606, 18.486], [3.607, 4.579, 17.276], [0.878, 9.427, 19.201], [4.616, 0.53, 19.412], [7.185, 7.657, 21.931], [7.431, 4.674, 19.544], [3.049, 2.414, 21.649], [1.1, 0.614, 17.547], [9.27, 0.164, 16.299], [6.918, 0.693, 16.951], [0.525, 2.404, 21.451], [5.677, 1.746, 18.3], [8.304, 5.908, 21.639], [6.048, 7.572, 19.634], [5.77, 2.42, 21.45], [7.186, 0.662, 21.931], [3.049, 9.413, 21.638], [8.567, 1.095, 18.125], [5.812, 0.663, 23.398], [7.583, 0.35, 15.055], [4.664, 9.114, 19.401], [8.623, 7.655, 23.458], [1.822, 5.733, 17.201], [8.299, 2.414, 21.644], [3.373, 7.666, 23.456], [7.229, 0.963, 19.568], [4.52, 2.413, 23.036], [1.832, 7.772, 19.902], [1.934, 0.662, 21.932], [8.129, 7.434, 13.549], [3.373, 0.66, 23.457], [10.081, 7.679, 15.238], [0.522, 9.413, 21.445], [5.814, 7.662, 23.402], [9.089, 8.702, 16.98], [6.081, 7.627, 16.425], [3.372, 4.165, 23.466], [4.521, 5.912, 23.035], [0.0, 6.067, 16.556], [5.772, 9.408, 21.443], [2.449, 10.282, 15.365], [7.556, 2.895, 17.626], [9.987, 5.351, 18.448], [0.529, 5.907, 21.452], [9.807, 2.699, 18.631], [0.563, 0.657, 23.405], [8.296, 9.409, 21.649], [5.498, 10.257, 14.057], [8.612, 4.149, 18.303], [3.589, 4.455, 15.256], [3.963, 1.075, 14.712], [9.497, 3.776, 14.885], [2.818, 9.283, 18.243], [2.14, 2.266, 14.44], [4.995, 8.715, 13.385], [5.937, 2.002, 14.905], [4.877, 7.671, 14.754], [1.433, 0.154, 12.888], [2.736, 0.11, 17.088], [0.626, 4.544, 15.119], [0.608, 0.614, 14.628], [2.188, 4.01, 14.369], [5.963, 7.825, 12.219], [5.4, 5.895, 17.24], [6.098, 2.387, 13.243], [7.443, 8.972, 15.56], [4.156, 1.137, 16.782], [2.016, 5.001, 12.928], [9.489, 2.081, 14.759], [8.934, 4.661, 16.308]]}, "run_times": ["melt and quench of 2 cells with the learned potential PET-MAD, 64 runs (167 atoms): 2,068 to 11,118 s each on 4 vCPUs (AMD EPYC, Intel Xeon).", "r²SCAN relaxation, 128 runs (167 atoms): 99 to 1,210 s each on 16 vCPUs (AMD EPYC, Intel Xeon).", "HSE06 single point, 4 runs (167 atoms): 429 to 736 s each on 16 vCPUs (AMD EPYC)."]}